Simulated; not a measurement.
{"material": "amorphous SiO₂/largely crystalline HfO₂ with an oxide layer of 75% Ag and 25% Be", "family": "dipole layers between amorphous silica and largely crystalline hafnia", "design": {"dopant": "Be", "codopant": "Ag", "share": 75}, "added_cations_1e14_per_cm2": {"Ag": 5.44, "Be": 1.81}, "method": "Learned potentials made this structure. NEP89 quenched the two films, and PET-MAD relaxed them, and then, with every mass set to 25 u, melted the middle of the stack at 5000 K, held it at 3200 K for 4.5 ps, cooled it to 1400 K in 9 ps and then to 100 K, and relaxed it. r²SCAN at 500 eV (PAW, Γ point, dipole correction) then relaxed it for up to 12 steps, towards 0.12 eV/Å. Atoms tagged 0 stayed where the potentials put them, and those tagged 2 moved as one body. The undoped stacks' and crystalline oxides' values were calculated beforehand in the DFT code, with the same PAW files. A threshold shift is the vacuum step of a blank, which is the same stack with a layer of HfO₂, less this stack's.", "check_against_measurements": "This method missed its check: for six elements, differences between mean shifts were 0.32 V off, where 0.25 was allowed and predicting no change gives 0.44. That supports a large change's direction, and not its size. The other quantities are unchecked. No measured shift was compared for Ag. No measured shift was compared for Be.", "limits": "There is no silicon channel, gate metal or fixed charge, and the layer was put at the interface by hand. The potentials have no explicit long-range electrostatics. PET-MAD's energies favour large dipoles more than r²SCAN's do, so it probably exaggerates differences between layers. The slab's free faces can set its gap. The melt's height is fixed by an assumed volume for each oxide, which the added thickness mostly repeats.", "note": "This is one small glass. Its step scatters from glass to glass by 0.6 to 1.2 V, depending on the layer, so only the mean of many is a prediction. A state's shares are as the DFT code divides it among the atoms, and another division would give other shares.", "zero_of_the_shifts": "The blank only adds HfO₂ to HfO₂, which should shift nothing, yet its vacuum step lies 0.26 ± 0.05 V from that of the stack with no layer, for an unknown cause. So the zero of these shifts is unsure by about that much, and those from the blank were mostly more negative than the measured ones.", "threshold_shift_of_all_cells_V": {"mean": -0.872, "standard_error": 0.078, "cells": 122, "mean_from_the_stack_with_no_layer": -0.612}, "r2SCAN": {"vacuum_step_hafnia_less_silica_eV": -0.361, "slab_gap_eV": 2.413, "highest_filled_state_shares": {"O": 0.43, "Si": 0.0, "Hf": 0.04, "Ag": 0.52, "Be": 0.01}, "lowest_empty_state_shares": {"O": 0.43, "Si": 0.06, "Hf": 0.04, "Ag": 0.47, "Be": 0.01}, "threshold_shift_V": -0.741, "largest_force_left_eV_per_angstrom": 0.102, "dopants": {"Ag": {"effective_coordination_number": 3.44, "oxygen_bond_angstrom": 2.337, "share_of_its_oxygens_on_Si": 0.5, "share_of_its_oxygens_on_Hf": 0.55}, "Be": {"effective_coordination_number": 2.96, "oxygen_bond_angstrom": 1.533, "share_of_its_oxygens_on_Si": 0.33, "share_of_its_oxygens_on_Hf": 0.67}}, "Si_O_Si_bridges": 45, "oxygens_on_one_Si": 6, "O_O_bonds": 0}, "structure_from_the_learned_potentials": {"cell_angstrom": [10.5, 10.5, 28.0], "elements": "O Si O Si O O Si Si O Si O Si O O O O Si O O O O Si Si O O O Si O O O O O Si O O O O Si O O O O Si O O Si Si Si O O O Si O O Si O O O O O O Si Si O O O O O Si Si Si Si O O O O O Hf O Hf O Hf O O O O Hf O O O Hf O O O Hf Hf O O O O O Hf O O O Hf O O O O O Hf Hf Hf Hf Hf Hf O O Hf O O O O Hf Hf O Hf O O Hf O Hf O O O O Hf Hf Hf O O O O Ag Be O O Ag Ag O Ag Ag O Be Ag O", "tags": "1100011110000011101010000110011010101000100101000000110010011111111111001212111211112212122112111112212212221221121221222122121222221111221212111111111111111", "positions_angstrom": [[2.015, 0.532, 13.976], [6.902, 2.54, 11.19], [5.775, 4.204, 5.456], [0.482, 7.724, 6.1], [7.397, 4.171, 7.466], [2.937, 3.639, 9.848], [5.706, 10.331, 10.912], [5.191, 8.085, 13.234], [6.394, 3.794, 12.155], [7.151, 4.893, 6.019], [1.87, 5.605, 8.335], [2.647, 4.184, 8.345], [4.549, 8.046, 6.357], [10.038, 4.964, 7.331], [6.876, 2.736, 9.57], [5.972, 5.666, 10.619], [5.872, 6.98, 9.77], [0.224, 9.252, 5.555], [7.339, 7.744, 9.761], [6.677, 8.81, 7.47], [5.931, 1.284, 11.582], [1.114, 0.074, 6.008], [10.056, 5.0, 5.7], [2.691, 8.866, 8.261], [0.391, 0.531, 7.376], [1.124, 4.286, 11.53], [2.688, 3.828, 11.443], [0.072, 7.45, 7.675], [1.223, 1.496, 5.227], [10.317, 6.015, 9.894], [1.035, 8.668, 13.263], [8.544, 4.627, 5.195], [3.418, 8.99, 9.749], [0.797, 4.043, 5.219], [2.708, 2.509, 12.388], [3.434, 2.932, 5.511], [6.808, 10.212, 9.713], [5.918, 7.465, 6.988], [4.088, 4.281, 7.61], [10.306, 6.548, 5.217], [3.597, 8.066, 12.974], [8.363, 1.619, 7.561], [0.286, 5.98, 8.356], [8.977, 10.0, 11.48], [2.669, 10.062, 6.061], [5.463, 5.165, 12.06], [9.507, 0.617, 8.183], [7.537, 9.067, 8.816], [5.611, 6.534, 8.281], [2.092, 7.518, 6.048], [8.942, 9.605, 8.288], [4.738, 3.371, 6.414], [8.445, 2.182, 11.586], [9.863, 1.169, 9.639], [7.131, 2.637, 7.951], [1.788, 3.089, 7.473], [5.689, 6.5, 13.017], [5.706, 2.26, 7.184], [6.842, 6.506, 6.052], [1.646, 6.678, 11.733], [4.266, 10.324, 10.124], [9.53, 0.979, 11.226], [2.138, 8.107, 12.293], [4.513, 7.826, 10.095], [9.636, 5.88, 12.436], [2.217, 8.94, 10.841], [5.828, 9.164, 12.098], [0.444, 1.264, 11.933], [1.432, 1.773, 13.112], [0.367, 5.72, 11.451], [1.808, 2.898, 5.835], [3.081, 8.616, 6.695], [0.182, 8.295, 17.059], [2.036, 9.0, 22.801], [5.768, 2.679, 18.448], [5.537, 8.998, 22.796], [2.192, 7.882, 18.666], [0.378, 6.972, 18.62], [5.826, 3.242, 15.475], [3.787, 2.6, 22.363], [3.714, 5.401, 17.12], [3.761, 1.313, 18.564], [2.004, 2.721, 19.009], [4.148, 0.009, 16.925], [3.79, 4.07, 20.972], [7.289, 4.069, 20.981], [9.18, 4.265, 17.483], [2.045, 6.557, 22.745], [5.293, 7.913, 18.069], [0.286, 4.073, 20.984], [7.286, 2.596, 22.367], [9.025, 7.938, 18.981], [5.529, 0.213, 19.171], [9.036, 6.556, 22.752], [5.396, 4.15, 17.17], [0.311, 1.536, 18.664], [0.54, 2.68, 14.126], [9.952, 10.371, 14.494], [2.059, 5.396, 19.17], [2.04, 3.748, 22.792], [7.291, 1.344, 20.781], [5.781, 9.291, 16.679], [3.795, 6.598, 20.786], [0.279, 1.347, 20.786], [7.935, 1.636, 14.358], [5.539, 5.187, 21.269], [0.284, 9.318, 20.987], [7.29, 6.596, 20.79], [5.543, 5.507, 19.132], [3.785, 9.318, 20.98], [9.035, 3.747, 22.8], [9.759, 1.676, 15.34], [2.032, 4.101, 17.595], [3.788, 7.849, 22.373], [3.766, 6.727, 18.704], [0.286, 7.852, 22.38], [9.037, 5.188, 21.276], [2.021, 0.263, 19.049], [5.538, 1.304, 22.733], [7.287, 7.848, 22.377], [3.786, 1.343, 20.781], [9.029, 0.125, 19.163], [7.289, 9.316, 20.982], [5.538, 6.554, 22.746], [9.064, 9.316, 17.5], [0.285, 2.6, 22.371], [3.598, 2.826, 17.083], [5.538, 10.432, 21.264], [0.289, 6.599, 20.795], [9.035, 8.999, 22.805], [2.035, 10.435, 21.269], [5.534, 3.746, 22.793], [7.282, 6.732, 18.58], [10.233, 0.525, 16.995], [8.904, 2.66, 18.678], [8.976, 5.471, 19.136], [2.035, 1.308, 22.737], [9.035, 10.436, 21.27], [7.244, 1.349, 18.724], [2.04, 5.189, 21.27], [0.388, 2.942, 17.018], [9.033, 1.305, 22.744], [7.259, 5.204, 17.22], [8.5, 3.336, 15.858], [9.166, 8.02, 12.515], [7.219, 2.735, 15.137], [3.888, 4.768, 12.042], [5.588, 8.669, 14.699], [9.014, 3.946, 13.351], [10.466, 8.737, 10.116], [0.352, 5.455, 17.237], [7.701, 10.029, 13.732], [2.112, 9.464, 16.856], [7.283, 0.167, 17.036], [0.828, 9.952, 14.026], [3.877, 1.677, 15.013], [7.515, 8.087, 16.943]]}, "structure_after_r2SCAN": {"cell_angstrom": [10.5, 10.5, 28.0], "elements": "O Si O Si O O Si Si O Si O Si O O O O Si O O O O Si Si O O O Si O O O O O Si O O O O Si O O O O Si O O Si Si Si O O O Si O O Si O O O O O O Si Si O O O O O Si Si Si Si O O O O O Hf O Hf O Hf O O O O Hf O O O Hf O O O Hf Hf O O O O O Hf O O O Hf O O O O O Hf Hf Hf Hf Hf Hf O O Hf O O O O Hf Hf O Hf O O Hf O Hf O O O O Hf Hf Hf O O O O Ag Be O O Ag Ag O Ag Ag O Be Ag O", "tags": "1100011110000011101010000110011010101000100101000000110010011111111111001212111211112212122112111112212212221221121221222122121222221111221212111111111111111", "positions_angstrom": [[2.089, 0.418, 13.767], [6.924, 2.519, 11.2], [5.775, 4.204, 5.456], [0.482, 7.724, 6.1], [7.397, 4.171, 7.466], [2.916, 3.643, 9.846], [5.708, 10.322, 10.91], [5.149, 8.009, 13.186], [6.378, 3.773, 12.132], [7.151, 4.893, 6.019], [1.87, 5.605, 8.335], [2.647, 4.184, 8.345], [4.549, 8.046, 6.357], [10.038, 4.964, 7.331], [6.899, 2.722, 9.572], [5.951, 5.669, 10.61], [5.875, 6.988, 9.764], [0.224, 9.252, 5.555], [7.348, 7.736, 9.746], [6.677, 8.81, 7.47], [5.946, 1.265, 11.586], [1.114, 0.074, 6.008], [10.056, 5.0, 5.7], [2.691, 8.866, 8.261], [0.391, 0.531, 7.376], [1.108, 4.298, 11.55], [2.669, 3.83, 11.447], [0.072, 7.45, 7.675], [1.223, 1.496, 5.227], [10.238, 5.933, 9.855], [1.098, 8.489, 13.258], [8.544, 4.627, 5.195], [3.432, 9.021, 9.737], [0.797, 4.043, 5.219], [2.695, 2.522, 12.386], [3.434, 2.932, 5.511], [6.797, 10.204, 9.701], [5.918, 7.465, 6.988], [4.088, 4.281, 7.61], [10.306, 6.548, 5.217], [3.6, 7.878, 12.817], [8.363, 1.619, 7.561], [0.286, 5.98, 8.356], [8.976, 10.008, 11.388], [2.669, 10.062, 6.061], [5.459, 5.14, 12.043], [9.507, 0.617, 8.183], [7.537, 9.067, 8.816], [5.611, 6.534, 8.281], [2.092, 7.518, 6.048], [8.942, 9.605, 8.288], [4.738, 3.371, 6.414], [8.448, 2.161, 11.628], [9.847, 1.213, 9.614], [7.131, 2.637, 7.951], [1.788, 3.089, 7.473], [5.724, 6.449, 13.02], [5.706, 2.26, 7.184], [6.842, 6.506, 6.052], [1.651, 6.693, 11.457], [4.282, 10.352, 10.094], [9.534, 0.997, 11.206], [2.149, 8.036, 12.181], [4.515, 7.845, 10.057], [9.703, 6.018, 12.408], [2.234, 9.008, 10.832], [5.79, 9.121, 12.071], [0.483, 1.281, 11.827], [1.426, 1.726, 13.068], [0.363, 5.72, 11.378], [1.808, 2.898, 5.835], [3.081, 8.616, 6.695], [-0.371, 7.913, 16.815], [1.532, 8.628, 22.567], [5.207, 2.306, 18.323], [5.032, 8.626, 22.562], [1.684, 7.52, 18.421], [-0.129, 6.609, 18.394], [5.594, 2.903, 15.397], [3.282, 2.229, 22.129], [3.234, 5.068, 16.884], [3.24, 0.983, 18.324], [1.529, 2.358, 18.756], [3.552, -0.335, 16.728], [3.285, 3.698, 20.738], [6.784, 3.697, 20.747], [8.698, 3.98, 17.205], [1.54, 6.185, 22.511], [4.813, 7.549, 17.996], [-0.219, 3.701, 20.75], [6.781, 2.224, 22.133], [8.544, 7.604, 18.809], [5.038, -0.223, 18.868], [8.531, 6.184, 22.518], [4.905, 3.803, 17.036], [-0.166, 1.152, 18.439], [0.51, 2.531, 14.129], [10.014, 10.338, 14.134], [1.561, 5.023, 18.935], [1.535, 3.377, 22.558], [6.786, 0.972, 20.547], [5.265, 9.061, 16.731], [3.29, 6.226, 20.552], [-0.226, 0.975, 20.552], [7.668, 1.274, 14.487], [5.034, 4.816, 21.035], [-0.221, 8.947, 20.753], [6.785, 6.225, 20.556], [5.033, 5.098, 18.892], [3.28, 8.946, 20.746], [8.53, 3.376, 22.566], [9.556, 1.454, 15.142], [1.562, 3.754, 17.341], [3.283, 7.478, 22.139], [3.251, 6.366, 18.486], [-0.218, 7.48, 22.146], [8.532, 4.817, 21.042], [1.486, -0.102, 18.813], [5.033, 0.933, 22.499], [6.782, 7.477, 22.143], [3.281, 0.972, 20.547], [8.554, -0.185, 18.95], [6.784, 8.944, 20.748], [5.033, 6.182, 22.512], [8.558, 8.97, 17.328], [-0.22, 2.229, 22.137], [3.147, 2.5, 16.862], [5.033, 10.06, 21.03], [-0.216, 6.227, 20.561], [8.53, 8.628, 22.571], [1.53, 10.064, 21.035], [5.029, 3.374, 22.559], [6.783, 6.386, 18.38], [9.755, 0.163, 16.755], [8.319, 2.328, 18.279], [8.527, 5.13, 18.891], [1.53, 0.937, 22.503], [8.53, 10.064, 21.036], [6.749, 1.042, 18.509], [1.535, 4.817, 21.036], [-0.103, 2.593, 16.84], [8.528, 0.934, 22.51], [6.777, 4.861, 17.025], [8.301, 3.388, 15.32], [9.256, 8.151, 12.502], [6.999, 2.559, 14.93], [3.877, 4.776, 12.024], [5.365, 8.6, 14.667], [9.112, 4.641, 13.843], [10.517, 8.799, 10.082], [-0.111, 5.119, 16.982], [7.52, 9.722, 13.866], [1.565, 9.071, 16.534], [6.819, -0.159, 16.881], [0.924, 9.871, 13.853], [4.028, 1.308, 14.771], [6.991, 7.761, 16.825]]}, "run_times": ["melt and quench of 2 cells with the learned potential PET-MAD, 64 runs (157 atoms): 2,013 to 5,368 s each on 4 vCPUs (AMD EPYC, Intel Xeon).", "r²SCAN relaxation, 124 runs (157 atoms): 107 to 749 s each on 16 vCPUs (AMD EPYC, Intel Xeon).", "HSE06 single point, 4 runs (157 atoms): 592 to 692 s each on 16 vCPUs (AMD EPYC)."]}